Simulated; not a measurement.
{"formula": "TlIrBr6", "space_group": "C2/m", "property": "phonon spectrum", "method": {"name": "harmonic phonons by finite displacements in r²SCAN+rVV10", "program": "Our DFT code for the forces and phonopy 4.13 for the interpolation, with our own scripts for the force constants and sums", "known_error": "In our tests of r²SCAN, 11 of 136 crystals with a measured structure had an imaginary mode, and in 7 crystals whose lowest mode was at 20i to 73i cm⁻¹, VASP's lay within 9 cm⁻¹ of it."}, "notes": ["The LO–TO splitting is from Born charges and ε∞ found by perturbation theory in our DFT code with r²SCAN.", "The optical frequencies at Γ are without the shift of the longitudinal modes.", "The zone's boundary is listed only where a wave doubles the cell.", "A negative frequency is an imaginary one.", "Wavevectors q are in the reciprocal axes of the conventional cell. After ≡ comes the shortest equivalent one.", "The vibrations are calculated without spin–orbit coupling, which can shift them with such heavy atoms."], "caution": "Some of these results are doubtful; see the notes after them.", "structure": {"cell": {"a": 8.193, "b": 9.98, "c": 7.038, "beta": 112.67}, "sites": [["Tl", "2a", 0, 0, 0], ["Ir", "2c", 0, 0, 0.5], ["Br", "4i", 0.2649, 0, 0.4105], ["Br", "8j", 0.1264, 0.1726, 0.7711]], "relaxed_in": "r²SCAN+rVV10", "starting_structure": "a calculated one from the Alexandria database"}, "values": {"has_imaginary_modes": null, "highest_frequency_cm-1": 229, "optical_frequencies_at_gamma_cm-1": [20, 47, 51, 66, 68, 75, 108, 113, 114, 117, 126, 129, 139, 141, 183, 192, 194, 215, 218, 218, 223], "highest_longitudinal_frequency_at_gamma_cm-1": 225, "frequencies_at_zone_boundary_cm-1": {"q = (1, 0, 0) ≡ (0, 1, 0)": [7, 19, 31, 33, 55, 58, 71, 73, 85, 109, 114, 116, 116, 123, 130, 141, 141, 183, 186, 191, 209, 222, 226, 229], "q = (0, 0, 1/2)": [13, 20, 26, 31, 32, 70, 74, 79, 82, 87, 114, 120, 121, 128, 128, 140, 167, 167, 187, 189, 213, 220, 225, 227], "q = (1/2, 1/2, 0)": [14, 18, 22, 31, 50, 57, 67, 73, 79, 109, 113, 114, 119, 122, 131, 140, 140, 184, 188, 190, 211, 218, 227, 229], "q = (1, 0, 1/2)": [15, 22, 29, 36, 39, 62, 70, 82, 87, 94, 111, 118, 118, 122, 127, 138, 168, 169, 194, 194, 214, 215, 218, 223], "q = (1/2, 1/2, 1/2)": [17, 23, 28, 34, 38, 66, 73, 80, 85, 90, 111, 118, 122, 125, 126, 138, 168, 169, 187, 192, 213, 216, 225, 227]}, "dispersion_cm-1": {"(ζ, 0, 0)": {"ζ = 0": [0, 0, 0, 20, 51, 55, 66, 68, 75, 108, 113, 114, 117, 126, 131, 139, 141, 183, 192, 194, 215, 218, 220, 225], "ζ = 1/4*": [11, 12, 17, 21, 51, 54, 66, 69, 76, 109, 114, 115, 116, 125, 130, 139, 140, 183, 190, 192, 213, 220, 221, 227], "ζ = 1/2*": [16, 20, 25, 27, 53, 54, 67, 70, 80, 109, 114, 115, 115, 124, 130, 140, 140, 183, 189, 189, 210, 223, 224, 228], "ζ = 3/4*": [11, 22, 29, 31, 54, 56, 69, 72, 84, 109, 114, 116, 116, 123, 130, 140, 140, 183, 187, 190, 209, 224, 226, 227], "ζ = 1": [7, 19, 31, 33, 55, 58, 71, 73, 85, 109, 114, 116, 116, 123, 130, 141, 141, 183, 186, 191, 209, 222, 226, 229]}, "(0, ζ, 0)": {"ζ = 0": [0, 0, 0, 20, 47, 57, 66, 68, 75, 108, 113, 115, 117, 126, 129, 139, 142, 183, 192, 194, 215, 218, 222, 223], "ζ = 1/4*": [-8, 9, 12, 24, 48, 58, 67, 71, 75, 108, 114, 114, 118, 124, 129, 139, 141, 183, 192, 193, 213, 220, 223, 224], "ζ = 5/12*": [-10, 13, 20, 28, 50, 58, 68, 74, 75, 109, 114, 114, 119, 122, 129, 140, 141, 183, 191, 192, 212, 221, 222, 225], "ζ = 1/2": [-5, 15, 23, 28, 51, 58, 69, 74, 77, 109, 114, 114, 120, 121, 129, 140, 141, 183, 190, 191, 211, 222, 223, 226], "ζ = 3/4*": [-3, 19, 30, 31, 53, 58, 70, 73, 83, 109, 114, 115, 117, 122, 129, 140, 141, 183, 187, 191, 210, 222, 225, 228], "ζ = 1": [7, 19, 31, 33, 55, 58, 71, 73, 85, 109, 114, 116, 116, 123, 130, 141, 141, 183, 186, 191, 209, 222, 226, 229]}, "(0, 0, ζ)": {"ζ = 0": [0, 0, 0, 20, 48, 51, 66, 68, 75, 113, 114, 115, 117, 126, 130, 139, 141, 187, 192, 194, 215, 218, 218, 223], "ζ = 1/8*": [3, 7, 21, 22, 45, 47, 69, 71, 75, 111, 114, 115, 118, 126, 129, 141, 142, 186, 191, 193, 214, 220, 220, 223], "ζ = 1/4*": [9, 13, 25, 38, 39, 44, 73, 74, 78, 104, 114, 117, 119, 127, 129, 140, 149, 182, 190, 190, 213, 221, 223, 223], "ζ = 3/8*": [13, 18, 26, 34, 34, 60, 74, 78, 81, 94, 114, 119, 121, 128, 128, 140, 158, 176, 188, 190, 213, 221, 224, 226], "ζ = 1/2": [13, 20, 26, 31, 32, 70, 74, 79, 82, 87, 114, 120, 121, 128, 128, 140, 167, 167, 187, 189, 213, 220, 225, 227]}}, "density_of_states": {"bin_width_cm-1": 20, "percent_of_modes": [7, 10, 7, 9, 6, 13, 13, 4, 3, 11, 7, 10], "percent_imaginary": 0.1}, "mean_frequency_cm-1": null, "zero_point_energy_meV_per_atom": null, "vibrational_entropy_J_per_K_mol_atoms": null, "isochoric_heat_capacity_J_per_K_mol_atoms": null}, "ground_state": {"method": "r²SCAN+rVV10", "program": "our DFT code", "energy_above_hull_meV_per_atom": 53, "magnetic_order": "none"}, "notes_on_the_results": {"notes": ["The force constants are from frozen waves at 6 distinct wavevectors, on a superlattice that is at least 12 Å across. One more wave was calculated, where the interpolation was imaginary.", "It isn't settled whether any mode is imaginary. The lowest calculated mode is 5i cm⁻¹ at q = (0, 1/2, 0). That mode's stiffness is within the calculation's noise of zero. It has 78% of its kinetic energy on Br, 11% on Tl and 10% on Ir. Br moves furthest.", "The sums over the modes don't count as values, since they need every mode to be real, which is in doubt. With every imaginary mode taken as a real one of the same size, the sums over the zone give a mean frequency of 119 cm⁻¹, a zero-point energy of 22.1 meV per atom, and at 298 K an entropy of 45.4 and a heat capacity of 24.1 J/(K·mol of atoms). The lowest gap in the spectrum runs from 131 to 138 cm⁻¹.", "The dispersion's lines are in the reciprocal axes of the conventional cell, and run from Γ up to the wave that doubles the primitive cell. A point with * is interpolated, which is least sure for the lowest branches, and can make a real mode imaginary. At ζ = 0 the longitudinal modes have their shift for that direction. A mode with * that lies below the lowest calculated one may be the interpolation's own error. Here the interpolation may well make the lowest modes too soft.", "The remaining notes are on the crystal's structure and ground state.", "In our tests on compounds of Rh, Ir, Pd, Pt or Au with oxygen or a halogen, so narrow a gap in r²SCAN+rVV10 was typically 45 to 65% narrower than HSE06's, which may itself be too wide."]}, "run_times": {"this_property": ["Our DFT code, r²SCAN+rVV10 single point, 77 runs: from 10 s (8 atoms, 288 k-points) to 65 s (32 atoms, 60 k-points) on 16 vCPUs, summing to 34 min.", "Our DFT code, r²SCAN DFPT permittivity and Born charges with their ground state (8 atoms, 100 k-points, further k-points of its own for the field's response): 42 s on 16 vCPUs (Intel Xeon).", "phonopy, phonon spectrum and thermal properties from given force constants (8 atoms): 2 s on 4 vCPUs (Intel Xeon).", "phonopy, phonon density of states from given force constants (8 atoms): 1 s on 4 vCPUs (Intel Xeon).", "phonopy, phonon dispersion from given force constants (8 atoms): 1 s on 4 vCPUs (Intel Xeon).", "Together these used 9.4 vCPU-hours."]}}